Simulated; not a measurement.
{"formula": "NaSr4B3N6", "space_group": "Im-3m", "property": "effective masses", "method": {"name": "r²SCAN without spin–orbit coupling or phonons, as the bare bands' conductivity masses, averaged over each edge's carriers at 300 K", "program": "The DFT code and BoltzTraP2 26.3.1", "known_error": "In our tests against HSE06 with spin–orbit coupling, r²SCAN's mean masses were 8% off for the electrons of 12 semiconductors and 13% off for the holes of nine, which were mostly too light."}, "notes": ["The distance to the next band is the least at one k-point, among the states within 0.1 eV of the edge.", "The remaining notes are on the crystal's structure and ground state.", "The gap in r²SCAN is typically 20 to 30% too narrow, by our tests."], "values": {"electron_mass_mₑ": 0.4, "electron_density_of_states_mass_mₑ": 0.39, "effective_density_of_conduction_states_at_300_K_per_cm3": 6.1e+18, "conduction_bottom_at": "Γ", "distance_to_the_next_conduction_band_eV": 0.93, "hole_mass_mₑ": 0.93, "hole_density_of_states_mass_mₑ": 1.8, "effective_density_of_valence_states_at_300_K_per_cm3": 6.2e+19, "valence_top_at": "H", "distance_to_the_next_valence_band_eV": 0.0}, "structure": {"cell": {"a": 7.536}, "sites": [["Na", "2a", 0, 0, 0], ["Sr", "8c", 0.25, 0.25, 0.25], ["B", "6b", 0, 0.5, 0.5], ["N", "12e", 0.3222, 0, 0]], "relaxed_in": "r²SCAN", "starting_structure": "a measured one from the Crystallography Open Database"}, "ground_state": {"method": "r²SCAN", "program": "dft", "energy_above_hull_meV_per_atom": 0, "magnetic_order": "none"}, "notes_on_the_results": {"notes": ["Three bands meet at the valence top."]}, "run_times": {"this_property": ["r²SCAN single point with band energies, 3 runs (14 atoms, 4×4×4 k-mesh): from 4 s (bands at 2 k-points) to 11 s (bands at 47 k-points) on 4 vCPUs (AMD EPYC), summing to 20 s.", "r²SCAN single point with band energies, 3 runs (14 atoms, 4×4×4 k-mesh): from 5 s to 8 s (both of those: bands at 320 k-points) on 16 vCPUs (AMD EPYC), summing to 21 s.", "BoltzTraP2, band interpolation and Boltzmann transport (14 atoms, 7 bands, 112 irreducible k-points): 7 s on 4 vCPUs (Intel Xeon).", "Together these used 7.4 vCPU-minutes."]}}